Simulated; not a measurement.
{"formula": "Bi2O2S", "space_group": "I4/mmm", "property": "relaxed structure and formation energy", "method": {"name": "r²SCAN", "program": "dft", "known_error": "On oxides and halides in our tests, it missed measured formation enthalpies by 0.07 eV per atom and volumes by 1% on average. Its competing phases and elements may have used one too. Put on one zero, their energies agreed within 0.13 meV per atom in nine of ten, but about one magnetic run in fifty ended in another state."}, "notes": ["A learned potential took the relaxation's first steps, and DFT finished it. No distortion of lower symmetry was looked for, except any that an order of spins or orbitals brings, so the crystal may be unstable against one.", "The values with spin–orbit coupling rest on a further run, with no atom moved. All the others leave it out. In our tests on four compounds of Pb, formation energies lay 0.12 eV per atom below measured enthalpies on average without the coupling, and 0.03 below with it.", "The hull is built from a list of measured and predicted phases of these elements, in the same method. Most of those were relaxed by a learned potential and then loosely by DFT, which in a few left the potential's cell as it was.", "Without spin–orbit coupling, which lowers free atoms of Tl, Pb, Bi and Po, the cohesive energy is too high.", "The formation energy is relative to rhombohedral Bi, O₂ molecules and orthorhombic S₈.", "Without spin–orbit coupling, the gap in r²SCAN of a compound of Pb, Bi or Po can be far wider than the real one, as it is in PbTe and Bi₂Te₃.", "With spin–orbit coupling a gap in r²SCAN is usually too narrow, so it needn't be nearer the real one than the gap without."], "caution": "Some of these results are doubtful; see the notes after them.", "values": {"formation_energy_eV_per_atom": -1.041, "energy_above_hull_meV_per_atom": 0, "cohesive_energy_eV_per_atom": 3.68, "band_gap_eV": 1.21, "gap_is_direct": false, "least_direct_gap_eV": 1.99, "density_g_per_cm3": 9.03, "volume_Å3_per_atom": 17.73, "magnetic_order": "none", "formation_energy_with_spin_orbit_eV_per_atom": -0.858, "band_gap_with_spin_orbit_eV": 0.94, "least_direct_gap_with_spin_orbit_eV": 1.6, "dimensions_of_bonding": 3, "is_polar": false, "nearest_neighbours_Å": {"Bi–O": 2.3, "Bi–S": 3.22}, "neighbours": {"Bi": "4 O at 2.30 Å and 4 S at 3.22 Å", "O": "4 Bi at 2.30 Å", "S": "8 Bi at 3.22 Å"}, "shortest_distances_of_other_pairs_Å": {"Bi–Bi": 3.46}, "lowest_mixture_of_other_formulas": [{"formula": "Bi14O20(SO4)", "space_group": "Cm", "share_of_atoms": 0.498, "formation_energy_eV_per_atom": -1.341, "structure_is_from": "the Materials Project"}, {"formula": "Bi2OS2", "space_group": "P4/nmm", "share_of_atoms": 0.468, "formation_energy_eV_per_atom": -0.743, "structure_is_from": "the Materials Project"}, {"formula": "Bi", "share_of_atoms": 0.034}], "energy_above_that_mixture_meV_per_atom": -25}, "structure": {"cell": {"a": 3.839, "c": 12.029}, "sites": [["Bi", "4e", 0, 0, 0.356], ["O", "4d", 0, 0.5, 0.25], ["S", "2a", 0, 0, 0]], "relaxed_in": "r²SCAN", "before_relaxation": {"source": "a calculated one from the Alexandria database", "space_group": "I4/mmm", "cell": {"a": 3.868, "c": 12.124}, "sites": [["Bi", "4e", 0, 0, 0.3566], ["O", "4d", 0, 0.5, 0.25], ["S", "2a", 0, 0, 0]]}}, "notes_on_the_results": {"notes": ["In a separate calculation of its elastic constants at 0 K, a strain lowered the structure's energy, so it came out mechanically unstable. These values are for it undistorted.", "Another structure of this formula, one from the Materials Project in space group Pnnm, lies 3 meV per atom below the crystal, which counts as a tie, and its volume is about 2% larger.", "The relaxed crystal is itself among the listed phases, one built by analogy with a form of Bi₂O₂Se.", "No moments survive from a start with parallel spins.", "The band gap is indirect, from a point near k = (0.37, 0.1, 0) to Γ. The least direct gap lies at Γ. Here k is in the reciprocal axes of the conventional cell."]}, "run_times": {"relaxation_and_ground_state": ["The learned potential PET-MAD, first guess at the structure, which DFT may not use (5 atoms): 12 s on 4 vCPUs (Intel Xeon).", "r²SCAN single point, 2 runs (5 atoms): 3 s (75 k-points) and 4 s (100 k-points, spin-polarised) on 4 vCPUs (AMD EPYC).", "r²SCAN relaxation, 2 runs (5 atoms): 5 s (400 k-points, 2 steps) and 6 s (100 k-points, 6 steps) on 4 vCPUs (AMD EPYC).", "r²SCAN single point with band energies, 3 runs (5 atoms, 100 k-points): from 3 s (bands at 15 k-points) to 6 s (bands at 66 k-points) on 4 vCPUs (AMD EPYC), summing to 14 s.", "r²SCAN+SOC single point with band energies (5 atoms, 75 k-points, bands at 8 k-points): 4 s on 4 vCPUs (AMD EPYC).", "r²SCAN+SOC single point with band energies (5 atoms, 75 k-points, with a search for the band edges over many further k-points): 4 s on 16 vCPUs (AMD EPYC).", "Together these used 4.3 vCPU-minutes."]}}